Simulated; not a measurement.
{"formula": "Hf5FeZn4", "space_group": "P4/mmm", "property": "magnetocrystalline anisotropy and orbital moments", "method": {"name": "r²SCAN with spin–orbit coupling, in the projected form, by second variation, summed by tetrahedra", "program": "dft", "known_error": "On 20 ferromagnetic metals in our tests, given their measured structures and orders, it had the measured easy direction for 16 and the anisotropy constant within a factor of two for 10, but another order can reverse its sign. r²SCAN has no unique form for spins that can tilt. On 60 random magnets with small cells, in the DFT code but with smearing, older PAW data and coarser k-meshes, the spin–orbit part in its multicollinear form, which we trust less, differed from the projected form's by a median of 21%, and had the other sign for 6. In the projected form, second variation came within 10% of self-consistent runs for 56 of the 58 of those that had both."}, "notes": ["With so heavy an element, second variation can be a third off a self-consistent result.", "The anisotropy is for 0 K, and includes the dipolar energy. We haven't tested the orbital moments against measurements.", "An element's sites are numbered as they come in the structure.", "The remaining notes are on the crystal's structure and ground state.", "r²SCAN puts the magnetic metals Cr, Fe and Co too low in energy beside many of their compounds, so one that has been made can seem unstable, most of all where that element is among its competing phases.", "r²SCAN can give a metal moments that are too large, or that the real one lacks, and can choose the wrong order."], "caution": "The crystal's structure or ground state is in some doubt; see the notes after the results.", "values": {"anisotropy_constant_MJ_per_m3": 0.81, "anisotropy_energy_meV_per_magnetic_atom": 0.87, "easy_axis": "c", "direction_is_clear_of_the_k_point_error": true, "orbital_moments_μB": {"spins along c": {"Hf2": -0.005, "Hf3": -0.033, "Fe": 0.049}, "spins along a": {"Hf2": -0.003, "Hf3": -0.029, "Fe": 0.03}}}, "structure": {"cell": {"a": 3.254, "c": 16.353}, "sites": [["Hf", "1a", 0, 0, 0], ["Hf", "2g", 0, 0, 0.2028], ["Hf", "2g", 0, 0, 0.4077], ["Fe", "1d", 0.5, 0.5, 0.5], ["Zn", "2h", 0.5, 0.5, 0.1011], ["Zn", "2h", 0.5, 0.5, 0.3044]], "relaxed_in": "r²SCAN", "starting_structure": "a calculated one from the Alexandria database"}, "ground_state": {"method": "r²SCAN", "program": "dft", "energy_above_hull_meV_per_atom": 15, "magnetic_order": "ferromagnetic", "kind_of_order_is_decided_in_this_method": false}, "notes_on_the_results": {"notes": ["Spin–orbit coupling is added to the collinear state by second variation. In r²SCAN the spin moments within atomic spheres are Hf2 −0.03, Hf3 −0.25, Fe 1.62 μB.", "The easy axis is c. Spins at right angles to it, along a, cost 0.87 meV per magnetic atom more, so K = 0.81 MJ/m³, to within about 0.04 from the k-points and how they are summed.", "In meV per magnetic atom, the energy along a less that along c is made of +0.79 from spin–orbit coupling in second variation with smearing, +0.09 from removing the smearing and −0.01 from the dipolar fields between the atoms (without a sample's shape). Half the change in each element's spin–orbit energy is Hf +0.62, Fe +0.10, Zn −0.01. That splits what two elements cause together equally between them, and would add up to the first part if second order were exact.", "Orbital moments are means over a site's atoms, projected on orthogonalised (Löwdin) atomic orbitals, in second variation, and positive where parallel to the atom's spin.", "The dipolar part is summed over the spin density of the run without spin–orbit coupling. It leaves out each atom's field on itself, taking an atom to be all the points that lie nearest to it.", "In its projected form, r²SCAN sees the spin density only along the direction that is being tested, so a tilt of the spins away from that direction has no exchange field.", "The finest k-mesh has 7,776 points. The directions' energies are summed on it by tetrahedra, which have no smearing but converge more slowly with the k-mesh. The density, the spin and orbital moments and the elements' shares have a Gaussian smearing of 0.1 eV. The PAW data and the cutoff, of 561 eV, are the defaults of the DFT code.", "The remaining notes are on the crystal's structure and ground state.", "The magnetic order is undecided, since the lowest states are too close to rank with confidence."]}, "run_times": {"this_property": ["r²SCAN single point (10 atoms, 288 k-points, spin-polarised): 79 s on 4 vCPUs (Intel Xeon).", "NumPy and SciPy, dipolar sum over the spin density: 12 s on 4 vCPUs (Intel Xeon).", "r²SCAN single point with force-theorem magnetic anisotropy, continued from the converged state, 2 runs (10 atoms, 288 k-points, spin-polarised): 9.8 min (2,304-point k-mesh for the non-self-consistent bands) and 24 min (7,776-point k-mesh for the non-self-consistent bands) on 4 vCPUs (Intel Xeon).", "Together these used 2.3 vCPU-hours."]}}